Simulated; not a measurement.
{"formula": "Ti4Cr2Ge5", "space_group": "Ibam", "property": "vacancy", "of": {"defect": "Cr vacancy", "charge": 0}, "method": {"name": "r²SCAN supercell, relaxed in a fixed cell", "program": "dft", "known_error": "In 25 pure metals the vacancy's energy was 0.3 eV from the measured one on average and up to 1.1 eV off; no alloy or metallic compound was checked, and of magnetic compounds only two oxides, whose O vacancies were 0.3 and 0.9 eV too high."}, "notes": ["It is in an antiferromagnetic supercell of 88 atoms that repeats every 9.4 Å.", "In the compound the chemical potential of Cr is at most its element's, and wherever it is lower, the vacancy costs less by as much.", "The remaining notes are on the crystal's structure and ground state.", "r²SCAN can give a metal moments that are too large, or that the real one lacks, and can choose the wrong order."], "structure": {"cell": {"a": 7.903, "b": 16.605, "c": 5.074}, "sites": [["Ti", "8j", 0.108, 0.1421, 0], ["Ti", "8j", 0.2406, 0.4368, 0], ["Cr", "8g", 0, 0.3076, 0.25], ["Ge", "4a", 0, 0, 0.25], ["Ge", "8j", 0.0956, 0.5706, 0], ["Ge", "8j", 0.2003, 0.7869, 0]], "relaxed_in": "r²SCAN", "starting_structure": "a calculated one from the Materials Project"}, "values": {"formation_energy_with_its_atom_put_in_its_element_eV": 0.79, "the_same_with_no_atom_moved_eV": 1.02, "element_as": "antiferromagnetic bcc Cr (space group Im-3m)", "change_of_net_moment_muB": 2.5}, "ground_state": {"method": "r²SCAN", "program": "dft", "energy_above_hull_meV_per_atom": 0, "magnetic_order": "antiferromagnetic"}, "notes_on_the_results": {"notes": ["Relaxing moves the nearest atoms: 6 Ge by 0.04 to 0.18 Å inwards; 2 Cr by 0.04 Å inwards.", "A learned potential (PET-OMat) gave DFT its first guess, and found no other low minimum by pushing the atoms around this vacancy. The potential also relaxed nearby atoms of other elements into the empty site. Only its lowest result was a further starting structure for DFT, with one Ti moved in from 4.7 Å away, though the nearest Ti lies at 3.1 Å. That gave no clearly lower form. Also relaxed: the same site from a starting structure with another element's atom in the empty site, 0.14 eV higher (its largest move is Ti's 4.64 Å and its shortest new contact is Cr–Ti at 2.54 Å)."]}, "run_times": {"this_property": ["The learned potential PET-OMat, relaxations of a supercell with a vacancy (87 atoms, 1 defect position): 34 s on 16 vCPUs (Intel Xeon).", "r²SCAN relaxation in a fixed cell, 2 runs (16 k-points, spin-polarised, 4 steps): 3.0 min (88 atoms) and 5.3 min (87 atoms) on 16 vCPUs.", "r²SCAN single point, 4 runs (spin-polarised): from 24 s (44 atoms, 32 k-points) to 17 min (87 atoms, 108 k-points) on 16 vCPUs (Intel Xeon), summing to 22 min.", "r²SCAN relaxation in a fixed cell (87 atoms, 16 k-points, spin-polarised, 5 steps): 21 min on 16 vCPUs (Intel Xeon).", "r²SCAN single point (87 atoms, 108 k-points, spin-polarised): 9.6 min on 32 vCPUs (AMD EPYC).", "Together these used 19 vCPU-hours.", "Its runs, timed or not, include those on the perfect crystal, but not any shared ones behind its element's energy.", "Besides those, the learned potential PET-OMat, relaxations with an atom of another element moved into the empty site: 13 min on 16 vCPUs (Intel Xeon), for 64 vacancies at once."]}}